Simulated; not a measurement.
{"formula": "AgMgInF6", "space_group": "P4_2nm", "property": "electronic permittivity and Born charges", "method": {"name": "HSE06 perturbation theory, with the ions held, on the structure from r²SCAN", "program": "dft", "known_error": "In our tests of HSE06 on 19 crystals without moments, the electronic permittivity was typically 2% from the measured one, and at worst 35% too low."}, "notes": ["The indices and the reflectance, at normal incidence, hold well below the gap and above the vibrations, and the polarisability is by Clausius and Mossotti's relation. A single permittivity is a mean over directions, and the single index and the reflectance follow from the mean electronic permittivity. The principal indices are listed lowest first, and the birefringence is their spread.", "Tensors have x along a and y in the plane of a and b, and a Born tensor is that of the atom at its site's listed position, with a row for each direction of the field. An element's sites are numbered in the structure's order.", "The structure's stability wasn't tested in HSE06.", "The remaining notes are on the crystal's structure and ground state.", "r²SCAN puts Cu's and Ag's filled d levels too high, so such a compound's gap is typically 1 to 2 eV too narrow, and can close."], "values": {"electronic_permittivity": 2.23, "refractive_index": 1.49, "principal_refractive_indices": [1.483, 1.483, 1.511], "birefringence": 0.028, "reflectance_below_the_gap": 0.039, "electronic_polarisability_Å3_per_formula_unit": 8.64, "electronic_permittivity_tensor": [[2.2, 0, 0], [0, 2.2, 0], [0, 0, 2.28]], "born_charges_e": [{"site": "Ag", "mean": 1.32, "tensor": [[1.32, -0.14, 0], [-0.14, 1.32, 0], [0, 0, 1.33]]}, {"site": "Mg", "mean": 2.17, "tensor": [[2.13, -0.1, 0], [-0.1, 2.13, 0], [0, 0, 2.25]]}, {"site": "In", "mean": 3.17, "tensor": [[3.1, -0.12, 0], [-0.12, 3.1, 0], [0, 0, 3.32]]}, {"site": "F1", "mean": -1.11, "tensor": [[-1.05, -0.33, 0.14], [-0.33, -1.05, 0.14], [0.09, 0.09, -1.23]]}, {"site": "F2", "mean": -1.12, "tensor": [[-1.16, -0.44, 0.02], [-0.44, -1.16, 0.02], [-0.02, -0.02, -1.02]]}, {"site": "F3", "mean": -1.11, "tensor": [[-1.07, -0.35, -0.08], [-0.35, -1.07, -0.08], [-0.09, -0.09, -1.2]]}]}, "structure": {"cell": {"a": 5.036, "c": 9.84}, "sites": [["Ag", "2a", 0, 0, 0], ["Mg", "2a", 0, 0, 0.3309], ["In", "2a", 0, 0, 0.6697], ["F", "4c", 0.1721, 0.1721, 0.4954], ["F", "4c", 0.2102, 0.2102, 0.1954], ["F", "4c", 0.2222, 0.2222, 0.8083]], "relaxed_in": "r²SCAN", "starting_structure": "a calculated one from the Alexandria database"}, "ground_state": {"method": "r²SCAN", "program": "dft", "energy_above_hull_meV_per_atom": 39, "magnetic_order": "none"}, "run_times": {"this_property": ["HSE06 single point (18 atoms, 16 k-points): 16 s on 16 vCPUs (AMD EPYC).", "HSE06 DFPT permittivity and Born charges with their ground state (18 atoms, 16 k-points, further k-points of its own for the field's response): 50 s on 16 vCPUs (AMD EPYC).", "Together these used 18 vCPU-minutes."]}}